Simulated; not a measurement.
{"formula": "Zr3Rh", "space_group": "I-42m", "property": "orbital make-up of the electronic states", "method": {"name": "r²SCAN, with Löwdin's projections of the states", "program": "our DFT code", "known_error": "In our tests on 61 crystals, our DFT code and VASP agreed within 0.05 eV on a centre and 1 point on a share nine times in ten, but another choice of orbitals often changes a share by 10 to 60% of itself, and typically moves a centre by 0.1 eV, or by 0.3 for an early metal's d and 0.7 for a metal's p."}, "notes": ["Our DFT code projects the states on free atoms' orbitals, made orthogonal by Löwdin's method, and our own script averages over energy, so counts and shares are approximate.", "A shell's centre is the mean energy of the middle 80% of its filled states, over all its element's atoms, and its marks are the means around their 10% and 90% points. Its count includes its share of the bonds, so a formally empty shell has one too.", "Energies are from the Fermi level, and states are counted down to −12 eV, or −17 for Zr 4d. A shell may have gaps between its marks, so its centre is a mean and needn't be a level. Weight in a distant band can pull a mark far out, and the centre too.", "Densities of states are of both spins, and are converged to about 5%, except beside narrow peaks and in dips. Those at the Fermi level are averaged over about 0.1 eV, so beside a steep edge they take in its tail.", "The rest of the states lies in shells that aren't named, such as most elements' outer s, or in no orbital, as between the atoms. Most metals' empty p shells aren't projected on, so their neighbours' counts and shares take in part of that weight."], "caution": "The crystal's structure or ground state is in some doubt; see the notes after the results.", "structure": {"cell": {"a": 10.721, "c": 5.749}, "sites": [["Zr", "8f", 0.3548, 0, 0], ["Zr", "8i", 0.0959, 0.0959, 0.2366], ["Zr", "8i", 0.2045, 0.2045, 0.7471], ["Rh", "8g", 0.2938, 0, 0.5]], "relaxed_in": "r²SCAN", "starting_structure": "a calculated one from the Materials Project"}, "values": {"filled_shells": {"Zr 4d": {"electrons_per_atom": 3.0, "centre_eV": -1.65, "lower_mark_eV": -3.7, "upper_mark_eV": -0.2}, "Rh 4d": {"electrons_per_atom": 8.3, "centre_eV": -3.22, "lower_mark_eV": -3.9, "upper_mark_eV": -2.0}}, "states_at_the_fermi_level_per_eV_per_atom": 1.13, "mean_states_per_eV_per_atom_in_ranges_from_the_fermi_level": {"−1.5 to 0 eV": 1.03, "−0.3 to 0 eV": 1.22, "0 to 0.3 eV": 1.1, "0 to 1.5 eV": 1.05}, "shares_at_the_fermi_level_percent": {"Zr 4d": 77, "Rh 4d": 8, "the rest": 15}, "states_at_the_fermi_level_per_eV_per_atom_of_its_element": {"Zr 4d": 1.17, "Rh 4d": 0.37}}, "ground_state": {"method": "r²SCAN", "program": "our DFT code", "energy_above_hull_meV_per_atom": 1, "magnetic_order": "ferromagnetic", "kind_of_order_is_decided_in_this_method": false}, "notes_on_the_results": {"notes": ["Within 1.5 eV of the Fermi level the density of states, per eV and atom and averaged over about 0.1 eV, is highest (1.32) at the upper end of that range. Within 1.5 eV of the Fermi level it is lowest (0.54) at the lower end of that range.", "The remaining notes are on the crystal's structure and ground state.", "Learned potentials relaxed some other structures of this formula and put them higher, and DFT didn't calculate them, so one may still be lower.", "The magnetic order is undecided, since the lowest states are too close to rank with confidence. DFT often gives a metal weak moments that the real one lacks, so this one's may not be real."]}, "run_times": {"this_property": ["Our DFT code, r²SCAN single point with density of states (16 atoms, 7×7×7 k-mesh, 13×13×13 k-mesh for the density of states, spin-polarised): 7.3 min on 16 vCPUs (Intel Xeon)."]}}